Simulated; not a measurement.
{"formula": "La3CuO6", "space_group": "Cmc2_1", "property": "Bader charges", "method": {"name": "r²SCAN, with Bader's analysis of the density", "program": "our DFT code", "known_error": "In our tests on over 100 crystals, our DFT code's and VASP's mean charges of an element differed by 0.01 e in the median, and by about 0.3 e at most, in perchlorates, where our DFT code's match a calculation with all the electrons."}, "notes": ["Sites are numbered by element in the order of the structure's list, and are given only where an element's atoms differ by 0.05 e or more.", "A Bader charge is not an oxidation state: in a salt it's usually smaller, and in an alloy it also counts how the atoms share the space.", "Our own script averages the atoms' charges, and gives any maximum of the density on a bond between two like atoms of a non-metal or metalloid to those atoms.", "The remaining notes are on the crystal's structure and ground state.", "r²SCAN can choose the wrong magnetic order, or give one to a crystal that really has none."], "caution": "The crystal's structure or ground state is in some doubt; see the notes after the results.", "structure": {"cell": {"a": 9.367, "b": 11.782, "c": 5.731}, "sites": [["La", "4a", 0, 0.1058, 0], ["La", "8b", 0.1941, 0.3924, 0.036], ["Cu", "4a", 0, 0.3112, 0.5675], ["O", "4a", 0, 0.2865, 0.2427], ["O", "4a", 0, 0.4522, 0.7315], ["O", "8b", 0.1499, 0.2424, 0.7395], ["O", "8b", 0.159, 0.0108, 0.2718]], "relaxed_in": "r²SCAN", "starting_structure": "a calculated one from the Alexandria database"}, "values": {"mean_charges_e": {"La": 2.14, "Cu": 1.26, "O": -1.28}, "charges_of_unlike_sites_e": {"O1": -1.3, "O2": -1.22, "O3": -1.21, "O4": -1.37}, "mean_basin_volumes_Å3": {"La": 18.8, "Cu": 11.3, "O": 15.1}}, "ground_state": {"method": "r²SCAN", "program": "our DFT code", "energy_above_hull_meV_per_atom": 85, "magnetic_order": "ferromagnetic"}, "notes_on_the_results": {"notes": ["The remaining notes are on the crystal's structure and ground state.", "Another structure of this formula, one from OQMD in space group P2/m, lies 83 meV per atom below the crystal.", "Without a U, the gap in r²SCAN of a compound with moments on an open d shell can be several times too narrow."]}, "run_times": {"this_property": ["Our DFT code, r²SCAN single point with Bader charges (20 atoms, 128 k-points, spin-polarised): 57 s on 16 vCPUs (AMD EPYC)."]}}